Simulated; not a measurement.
{"material": "amorphous SiO₂/largely crystalline HfO₂ with an oxide layer of 75% In and 25% Sr", "family": "dipole layers between amorphous silica and largely crystalline hafnia", "design": {"dopant": "In", "codopant": "Sr", "share": 25}, "added_cations_1e14_per_cm2": {"In": 5.44, "Sr": 1.81}, "method": "Learned potentials made this structure. NEP89 quenched the two films, and PET-MAD relaxed them, and then, with every mass set to 25 u, melted the middle of the stack at 5000 K, held it at 3200 K for 4.5 ps, cooled it to 1400 K in 9 ps and then to 100 K, and relaxed it. r²SCAN at 500 eV (PAW, Γ point, dipole correction) then relaxed it for up to 12 steps, towards 0.12 eV/Å. Atoms tagged 0 stayed where the potentials put them, and those tagged 2 moved as one body. The undoped stacks' and crystalline oxides' values were calculated beforehand in the DFT code, with the same PAW files. A threshold shift is the vacuum step of a blank, which is the same stack with a layer of HfO₂, less this stack's.", "check_against_measurements": "This method missed its check: for six elements, differences between mean shifts were 0.32 V off, where 0.25 was allowed and predicting no change gives 0.44. That supports a large change's direction, and not its size. The other quantities are unchecked. No measured shift was compared for In. Measured with Sr alone, in other stacks: the most negative of five caps of unknown dose (Kirsch et al., Applied Physics Letters, 2008), whose shifts were 0.25 to 0.6 V in size (Sivasubramani et al., VLSI Symposium 2007).", "limits": "There is no silicon channel, gate metal or fixed charge, and the layer was put at the interface by hand. The potentials have no explicit long-range electrostatics. PET-MAD's energies favour large dipoles more than r²SCAN's do, so it probably exaggerates differences between layers. The slab's free faces can set its gap. The melt's height is fixed by an assumed volume for each oxide, which the added thickness mostly repeats.", "note": "This is one small glass. Its step scatters from glass to glass by 0.6 to 1.2 V, depending on the layer, so only the mean of many is a prediction. A state's shares are as the DFT code divides it among the atoms, and another division would give other shares.", "zero_of_the_shifts": "The blank only adds HfO₂ to HfO₂, which should shift nothing, yet its vacuum step lies 0.26 ± 0.05 V from that of the stack with no layer, for an unknown cause. So the zero of these shifts is unsure by about that much, and those from the blank were mostly more negative than the measured ones.", "threshold_shift_of_all_cells_V": {"mean": -0.549, "standard_error": 0.076, "cells": 127, "mean_from_the_stack_with_no_layer": -0.278}, "r2SCAN": {"vacuum_step_hafnia_less_silica_eV": -0.151, "slab_gap_eV": 3.263, "highest_filled_state_shares": {"Si": 0.0, "O": 0.96, "Hf": 0.04, "Sr": 0.0, "In": 0.0}, "lowest_empty_state_shares": {"Si": 0.07, "O": 0.59, "Hf": 0.02, "Sr": 0.03, "In": 0.29}, "threshold_shift_V": -1.991, "largest_force_left_eV_per_angstrom": 0.048, "dopants": {"In": {"effective_coordination_number": 4.87, "oxygen_bond_angstrom": 2.127, "share_of_its_oxygens_on_Si": 0.39, "share_of_its_oxygens_on_Hf": 0.64}, "Sr": {"effective_coordination_number": 5.32, "oxygen_bond_angstrom": 2.556, "share_of_its_oxygens_on_Si": 0.85, "share_of_its_oxygens_on_Hf": 0.23}}, "Si_O_Si_bridges": 41, "oxygens_on_one_Si": 14, "O_O_bonds": 0}, "structure_from_the_learned_potentials": {"cell_angstrom": [10.5, 10.5, 29.0], "elements": "Si Si O O O Si O Si Si O O Si O O Si O O O O O O Si O O Si Si Si Si O O O Si O O O O Si O Si O O O O O Si O O O Si O O Si O Si O O Si O O O Si O Si O O O O O Si O Si O Hf O Hf O O O O O O O O O Hf Hf Hf Hf O O O O O O O Hf Hf Hf O O O O O Hf Hf O O O O Hf O Hf O O O Hf O Hf Hf O Hf O O Hf O O O O Hf Hf Hf O Hf O O O O O Hf O Hf O O O Sr In O In O In O Sr O O In O O O In O O In O", "tags": "1101001110111000010010110100001001100010000000110111110001011111001110111111111111212121212221121122212222212222121221221212122121211121211112221111111111111111111", "positions_angstrom": [[4.691, 4.193, 14.284], [5.771, 7.535, 9.507], [6.332, 1.3, 5.194], [2.155, 5.47, 10.01], [5.314, 8.679, 8.402], [4.929, 1.329, 6.048], [5.283, 2.737, 10.495], [8.522, 4.918, 10.224], [0.4, 9.57, 11.266], [9.841, 3.925, 6.921], [7.252, 4.611, 11.209], [6.408, 0.722, 12.538], [0.321, 2.29, 11.662], [1.359, 10.039, 5.441], [8.41, 9.022, 7.388], [3.289, 8.158, 5.621], [5.456, 6.79, 6.417], [9.045, 6.402, 9.849], [3.045, 9.826, 7.634], [9.927, 9.384, 6.959], [4.479, 6.677, 10.057], [8.284, 3.799, 7.383], [2.672, 2.006, 10.599], [1.414, 3.479, 17.782], [10.483, 0.13, 6.086], [2.065, 5.398, 13.787], [7.74, 1.018, 5.968], [6.879, 6.454, 7.112], [4.402, 2.863, 6.128], [0.426, 1.409, 6.956], [0.949, 9.811, 12.784], [3.821, 6.833, 6.4], [3.861, 0.31, 5.358], [3.451, 7.195, 17.421], [3.188, 0.61, 16.061], [8.003, 7.577, 6.783], [0.567, 2.962, 7.347], [3.082, 6.84, 7.878], [1.04, 1.919, 10.237], [7.867, 2.301, 6.955], [8.279, 9.181, 8.98], [9.19, 0.723, 5.215], [6.716, 6.516, 8.731], [3.444, 5.372, 5.774], [4.472, 10.071, 8.407], [1.948, 3.514, 6.773], [8.266, 5.731, 16.432], [4.296, 0.12, 9.9], [2.856, 9.693, 6.003], [1.32, 0.482, 19.262], [6.998, 2.24, 12.44], [3.394, 5.8, 9.082], [6.631, 8.133, 10.746], [10.042, 1.94, 16.012], [8.104, 3.951, 8.975], [0.556, 2.949, 8.965], [3.469, 4.04, 6.723], [1.308, 8.343, 10.684], [7.447, 10.14, 6.75], [6.504, 0.003, 13.939], [6.219, 3.447, 11.689], [4.708, 0.896, 12.212], [0.055, 3.725, 12.36], [9.967, 4.563, 11.057], [3.98, 4.497, 8.228], [5.157, 0.792, 7.581], [9.509, 3.972, 13.506], [7.128, 0.01, 11.238], [4.227, 1.517, 10.738], [7.414, 4.981, 6.687], [7.879, 9.232, 10.562], [9.318, 9.088, 11.315], [7.33, 5.86, 19.777], [1.449, 5.252, 15.293], [7.408, 1.94, 19.429], [0.391, 6.255, 17.649], [5.905, 0.381, 19.596], [9.182, 0.87, 15.181], [9.215, 3.37, 16.113], [7.58, 7.275, 18.442], [5.726, 2.853, 20.216], [9.27, 2.663, 20.084], [2.264, 9.636, 23.797], [5.792, 8.125, 20.126], [2.262, 2.952, 22.272], [2.297, 5.529, 17.265], [5.761, 8.201, 22.277], [10.268, 10.029, 18.316], [4.012, 6.798, 21.791], [8.446, 9.301, 17.118], [9.263, 9.632, 23.802], [7.511, 9.32, 21.985], [2.261, 1.576, 23.744], [10.13, 1.482, 17.597], [3.685, 3.008, 14.731], [4.014, 0.287, 23.369], [9.258, 7.428, 17.115], [7.331, 3.899, 16.703], [2.262, 6.826, 23.747], [0.512, 9.319, 21.982], [0.515, 6.798, 21.79], [10.002, 8.219, 19.21], [0.512, 4.069, 21.979], [5.762, 2.953, 22.272], [7.513, 0.285, 23.37], [2.26, 4.384, 23.798], [7.51, 6.8, 21.791], [2.144, 7.958, 20.235], [4.011, 1.548, 21.788], [7.512, 5.536, 23.37], [0.514, 1.548, 21.786], [9.262, 2.952, 22.271], [5.226, 5.667, 19.543], [5.763, 4.381, 23.801], [3.831, 4.257, 17.171], [4.012, 5.536, 23.373], [7.513, 1.548, 21.787], [6.856, 9.271, 18.683], [0.513, 5.535, 23.37], [9.262, 6.823, 23.745], [0.657, 2.365, 19.327], [4.012, 4.07, 21.984], [9.785, 7.309, 15.071], [9.262, 8.202, 22.276], [5.876, 9.539, 16.914], [4.015, 9.322, 21.98], [9.262, 1.572, 23.74], [7.13, 1.915, 17.297], [2.263, 8.202, 22.275], [3.929, 0.639, 19.723], [0.513, 0.287, 23.368], [9.322, 5.667, 20.016], [3.92, 7.341, 19.491], [0.524, 9.022, 16.764], [5.762, 9.63, 23.806], [7.355, 4.14, 18.658], [9.263, 4.382, 23.799], [2.404, 2.876, 20.225], [2.845, 2.471, 16.59], [3.822, 9.394, 18.796], [0.555, 6.585, 19.712], [5.763, 1.57, 23.739], [7.513, 4.07, 21.982], [5.759, 6.821, 23.747], [2.48, 1.014, 13.775], [4.093, 3.928, 19.362], [1.036, 2.148, 15.423], [0.868, 8.549, 14.675], [3.683, 5.534, 14.019], [3.754, 9.216, 16.6], [5.178, 4.074, 12.728], [3.381, 7.97, 12.363], [2.928, 8.769, 14.626], [3.869, 1.919, 18.293], [7.34, 0.211, 15.857], [5.965, 4.286, 15.258], [8.39, 0.059, 19.267], [2.447, 5.613, 19.311], [9.798, 5.184, 15.11], [1.463, 6.702, 13.03], [0.633, 0.332, 10.198], [0.483, 6.491, 10.566], [1.57, 4.153, 12.841]]}, "structure_after_r2SCAN": {"cell_angstrom": [10.5, 10.5, 29.0], "elements": "Si Si O O O Si O Si Si O O Si O O Si O O O O O O Si O O Si Si Si Si O O O Si O O O O Si O Si O O O O O Si O O O Si O O Si O Si O O Si O O O Si O Si O O O O O Si O Si O Hf O Hf O O O O O O O O O Hf Hf Hf Hf O O O O O O O Hf Hf Hf O O O O O Hf Hf O O O O Hf O Hf O O O Hf O Hf Hf O Hf O O Hf O O O O Hf Hf Hf O Hf O O O O O Hf O Hf O O O Sr In O In O In O Sr O O In O O O In O O In O", "tags": "1101001110111000010010110100001001100010000000110111110001011111001110111111111111212121212221121122212222212222121221221212122121211121211112221111111111111111111", "positions_angstrom": [[4.411, 4.461, 13.992], [5.75, 7.521, 9.513], [6.332, 1.3, 5.194], [2.088, 5.491, 9.948], [5.314, 8.679, 8.402], [4.929, 1.329, 6.048], [5.182, 2.758, 10.341], [8.443, 4.986, 10.19], [0.27, 9.652, 11.116], [9.841, 3.925, 6.921], [7.119, 4.695, 11.111], [6.286, 0.811, 12.393], [0.218, 2.314, 11.669], [1.359, 10.039, 5.441], [8.41, 9.022, 7.388], [3.289, 8.158, 5.621], [5.456, 6.79, 6.417], [8.976, 6.48, 9.89], [3.045, 9.826, 7.634], [9.927, 9.384, 6.959], [4.462, 6.661, 10.039], [8.284, 3.799, 7.383], [2.557, 2.001, 10.608], [0.997, 3.879, 17.455], [10.483, 0.13, 6.086], [1.825, 5.598, 13.507], [7.74, 1.018, 5.968], [6.879, 6.454, 7.112], [4.402, 2.863, 6.128], [0.426, 1.409, 6.956], [0.88, 9.963, 12.593], [3.821, 6.833, 6.4], [3.861, 0.31, 5.358], [3.053, 7.568, 17.154], [2.759, 0.953, 15.748], [8.003, 7.577, 6.783], [0.567, 2.962, 7.347], [3.082, 6.84, 7.878], [0.93, 1.954, 10.229], [7.867, 2.301, 6.955], [8.279, 9.181, 8.98], [9.19, 0.723, 5.215], [6.716, 6.516, 8.731], [3.444, 5.372, 5.774], [4.472, 10.071, 8.407], [1.948, 3.514, 6.773], [7.872, 6.137, 16.089], [4.194, 0.135, 9.871], [2.856, 9.693, 6.003], [0.886, 0.909, 19.032], [6.83, 2.349, 12.341], [3.368, 5.796, 9.082], [6.586, 8.166, 10.739], [9.681, 2.338, 15.708], [8.104, 3.951, 8.975], [0.556, 2.949, 8.965], [3.469, 4.04, 6.723], [1.162, 8.472, 10.464], [7.447, 10.14, 6.75], [6.386, 0.02, 13.744], [6.064, 3.536, 11.544], [4.591, 0.987, 12.133], [-0.105, 3.797, 12.268], [9.885, 4.522, 10.894], [3.98, 4.497, 8.228], [5.157, 0.792, 7.581], [9.322, 4.209, 13.334], [6.995, 0.114, 11.071], [4.128, 1.561, 10.661], [7.414, 4.981, 6.687], [7.792, 9.293, 10.534], [9.198, 9.199, 11.332], [6.847, 6.29, 19.484], [1.165, 5.619, 14.992], [6.94, 2.362, 19.148], [-0.037, 6.639, 17.33], [5.453, 0.799, 19.304], [8.807, 1.304, 14.858], [8.889, 3.781, 15.894], [7.117, 7.68, 18.127], [5.24, 3.292, 19.89], [8.794, 3.111, 19.742], [1.75, 10.135, 23.464], [5.316, 8.575, 19.81], [1.748, 3.45, 21.939], [1.891, 5.918, 16.994], [5.248, 8.699, 21.944], [9.878, 10.416, 18.079], [3.499, 7.296, 21.458], [8.084, 9.699, 16.832], [8.75, 10.131, 23.469], [6.998, 9.818, 21.652], [1.748, 2.074, 23.411], [9.77, 1.833, 17.277], [3.398, 3.312, 14.487], [3.501, 0.785, 23.036], [8.82, 7.805, 16.832], [6.983, 4.295, 16.428], [1.749, 7.325, 23.414], [-0.001, 9.818, 21.649], [0.002, 7.297, 21.458], [9.508, 8.591, 18.905], [-0.002, 4.568, 21.646], [5.249, 3.451, 21.939], [7.0, 0.784, 23.037], [1.746, 4.883, 23.465], [6.997, 7.298, 21.458], [1.637, 8.401, 19.9], [3.498, 2.047, 21.455], [6.999, 6.034, 23.038], [0.001, 2.046, 21.453], [8.749, 3.45, 21.938], [4.756, 6.094, 19.275], [5.25, 4.879, 23.468], [3.419, 4.641, 16.867], [3.498, 6.034, 23.04], [7.0, 2.046, 21.454], [6.44, 9.689, 18.42], [-0.0, 6.034, 23.037], [8.749, 7.321, 23.412], [0.191, 2.788, 19.021], [3.499, 4.569, 21.651], [9.492, 7.67, 14.787], [8.749, 8.7, 21.943], [5.486, 9.97, 16.672], [3.502, 9.821, 21.648], [8.749, 2.07, 23.407], [6.754, 2.315, 17.004], [1.75, 8.701, 21.942], [3.474, 1.028, 19.457], [-0.0, 0.785, 23.035], [8.842, 6.064, 19.696], [3.441, 7.764, 19.216], [0.167, 9.418, 16.549], [5.248, 10.128, 23.473], [6.873, 4.575, 18.354], [8.75, 4.881, 23.466], [1.885, 3.398, 19.902], [2.441, 2.833, 16.309], [3.345, 9.81, 18.508], [0.085, 6.975, 19.414], [5.25, 2.069, 23.406], [7.0, 4.569, 21.649], [5.246, 7.32, 23.414], [2.18, 1.416, 13.463], [3.627, 4.351, 19.056], [0.672, 2.538, 15.097], [0.57, 8.943, 14.549], [3.44, 5.803, 13.677], [3.395, 9.599, 16.364], [4.93, 4.187, 12.467], [3.164, 8.267, 12.291], [2.626, 8.932, 14.479], [3.387, 2.29, 18.023], [7.021, 0.597, 15.638], [5.667, 4.64, 14.954], [7.965, 0.48, 18.98], [1.99, 6.042, 19.032], [9.495, 5.562, 14.864], [1.211, 6.806, 12.623], [0.44, 0.422, 10.066], [0.443, 6.553, 10.574], [1.413, 4.246, 12.691]]}, "run_times": ["melt and quench of 2 cells with the learned potential PET-MAD, 64 runs (163 atoms): 2,027 to 4,912 s each on 4 vCPUs (AMD EPYC, Intel Xeon).", "r²SCAN relaxation, 127 runs (163 atoms): 136 to 1,043 s each on 16 vCPUs (AMD EPYC, Intel Xeon).", "HSE06 single point, 4 runs (163 atoms): 420 to 833 s each on 16 vCPUs (AMD EPYC, Intel Xeon)."]}